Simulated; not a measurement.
{"formula": "Sr2ZrMoO6", "space_group": "P2_1/c", "property": "relaxed structure and formation energy", "method": {"name": "r²SCAN+U (U = 2.7 eV on Mo)", "program": "our DFT code", "known_error": "On oxides and halides with a U in our tests, it missed measured formation enthalpies by 0.03 eV per atom and volumes by 1% on average. Its competing phases and elements may have used any of our builds. Put on one zero, their energies agreed within 0.13 meV per atom in nine of ten, but about one magnetic run in fifty ended in another state."}, "notes": ["A learned potential took the relaxation's first steps, and DFT finished it. No distortion of lower symmetry was looked for, except any that an order of spins or orbitals brings, so the crystal may be unstable against one.", "The hull is built from a list of measured and predicted phases of these elements, in the same method. Most of those were relaxed by a learned potential and then loosely by DFT, which in a few left the potential's cell as it was.", "The energies of the metals with a U, and of O₂, F₂ and Cl₂, each have a shift that is fitted to measured formation enthalpies.", "A label such as O1 counts that element's sites, in the structure's order.", "Through its 9 O, Sr shares faces with 1 Zr and 1 Mo, edges with 6 Sr, 3 Zr and 3 Mo, and corners with 6 Sr. Through its 6 O, Zr shares faces with 2 Sr, edges with 6 Sr, and corners with 6 Mo. Through its 6 O, Mo shares faces with 2 Sr, edges with 6 Sr, and corners with 6 Zr.", "In r²SCAN+U, our DFT code puts Mo₂O₃, of which our lists have no measured sample, 0.2 eV per Mo below a mixture of Mo and MoO₂, with the metal at its fitted energy. VASP, whose U acts on other orbitals, puts it 0.1 eV above. So the energy of a reaction in which trivalent Mo changes its valence is unsure by a few tenths of an eV per Mo, which can bear on the energy above the hull. The U also works against Mo–Mo bonds, and removes the pairs of MoO₂'s measured structure.", "Its gap is called direct or indirect in the zone of the magnetic cell, which is twice as large as the crystal's primitive cell and folds its bands.", "The gap in r²SCAN+U may be too narrow, but a U on Mo or W can also open a gap in a crystal that is really a metal.", "r²SCAN+U can choose the wrong magnetic order, or give one to a crystal that really has none."], "caution": "Some of these results are doubtful; see the notes after them.", "structure": {"cell": {"a": 5.769, "b": 5.763, "c": 9.897, "beta": 125.54}, "sites": [["Sr", "4e", 0.2432, 0.0235, 0.7498], ["Zr", "2a", 0, 0, 0], ["Mo", "2d", 0.5, 0, 0.5], ["O", "4e", 0.1847, 0.2245, 0.4633], ["O", "4e", 0.2477, 0.7294, 0.4656], ["O", "4e", 0.3216, 0.0115, 0.2553]], "relaxed_in": "r²SCAN+U (U = 2.7 eV on Mo)", "before_relaxation": {"source": "a calculated one from the Alexandria database", "space_group": "P2_1/c", "cell": {"a": 5.763, "b": 5.797, "c": 10.112, "beta": 124.55}, "sites": [["Sr", "4e", 0.2476, 0.0299, 0.75], ["Zr", "2a", 0, 0, 0], ["Mo", "2d", 0.5, 0, 0.5], ["O", "4e", 0.182, 0.2071, 0.466], ["O", "4e", 0.2608, 0.7155, 0.4666], ["O", "4e", 0.3126, 0.0167, 0.2482]]}}, "values": {"formation_energy_eV_per_atom": -3.155, "energy_above_hull_meV_per_atom": 4, "band_gap_eV": 1.53, "gap_is_direct": false, "least_direct_gap_eV": 1.61, "density_g_per_cm3": 5.69, "volume_Å3_per_atom": 13.39, "magnetic_order": "antiferromagnetic", "kind_of_order_is_decided_in_this_method": true, "net_moment_μB_per_formula_unit": 0.0, "dimensions_of_bonding": 3, "is_polar": false, "nearest_neighbours_Å": {"Mo–O": 2.01, "Zr–O": 2.06, "Sr–O": 2.55}, "neighbours": {"Sr": "9 O at 2.55 to 3.11 Å [3 more O at 3.24 to 3.32 Å]", "Zr": "6 O (2 at 2.06, 2 at 2.09 and 2 at 2.11 Å) [ZrO₆ octahedron]", "Mo": "6 O (2 at 2.01, 2 at 2.02 and 2 at 2.08 Å) [MoO₆ octahedron]", "O1": "1 Zr at 2.06 Å, 1 Mo at 2.08 Å (Zr–O–Mo 159°) and 3 Sr (1 at 2.56, 1 at 2.74 and 1 at 2.90 Å)", "O2": "1 Mo at 2.02 Å, 1 Zr at 2.11 Å (Mo–O–Zr 160°) and 3 Sr (1 at 2.57, 1 at 2.75 and 1 at 2.89 Å)", "O3": "1 Mo at 2.01 Å, 1 Zr at 2.09 Å (Mo–O–Zr 158°) and 3 Sr (1 at 2.55, 1 at 2.71 and 1 at 3.11 Å)"}, "shortest_distances_of_other_pairs_Å": {"Sr–Zr": 3.4, "Sr–Mo": 3.41}, "lowest_mixture_of_other_formulas": [{"formula": "SrZrO3", "space_group": "Pnma", "share_of_atoms": 0.5, "formation_energy_eV_per_atom": -3.681, "structure_is_from": "the Materials Project"}, {"formula": "SrMoO3", "space_group": "P-1", "share_of_atoms": 0.5, "formation_energy_eV_per_atom": -2.637, "structure_is_from": "the Materials Project"}], "energy_above_that_mixture_meV_per_atom": 4}, "notes_on_the_results": {"notes": ["The formation energy is relative to fcc Sr (ferromagnetic in r²SCAN, unlike the real metal; the moments lower that metal by about 8 meV per Sr atom), ω-Zr (not its usual form), Mo's fitted energy and O₂'s fitted energy.", "Another structure of this formula, one from the Materials Project in space group I4/mmm, lies 48 meV per atom above the crystal.", "Occupations of the d shells' natural orbitals, out of 1 for each spin, with U = 2.7 eV on Mo: Mo, majority 0.97 × 2, 0.37, 0.33, 0.29 and minority 0.33, 0.32, 0.22, 0.18, 0.17.", "The electrons with a U may settle in several states, and this is the lowest that a search found in this cell.", "The search for the ground state also went on from the structure and moments of another calculation of this crystal, which had ended lower than its usual starts, and whose times aren't counted here."]}, "run_times": {"relaxation_and_ground_state": ["The learned potential PET-MAD, first guess at the structure, which DFT may not use (20 atoms): 16 s on 4 vCPUs (Intel Xeon).", "Our DFT code, r²SCAN+U single point, 6 runs (20 atoms): from 12 s (36 k-points, light settings) to 35 s (36 k-points, spin-polarised) on 4 vCPUs (AMD EPYC), summing to 2.5 min.", "Our DFT code, r²SCAN+U single point, 16 runs (spin-polarised): from 11 s (40 atoms, 12 k-points, light settings) to 85 s (40 atoms, 75 k-points) on 16 vCPUs, summing to 9.2 min.", "Our DFT code, r²SCAN+U search for the lowest filling of the orbitals, 2 runs (spin-polarised, light settings): 38 s (40 atoms, 4 k-points) and 3.1 min (20 atoms, 12 k-points) on 4 vCPUs (AMD EPYC).", "Our DFT code, r²SCAN+U search for the lowest filling of the orbitals (40 atoms, 9 k-points, spin-polarised, light settings): 15 s on 16 vCPUs (Intel Xeon).", "Our DFT code, r²SCAN+U relaxation, 4 runs (spin-polarised): from 28 s (20 atoms, 72 k-points, 7 steps) to 2.0 min (40 atoms, 75 k-points, 2 steps) on 16 vCPUs, summing to 4.8 min.", "Our DFT code, r²SCAN+U single point with band energies, 3 runs (40 atoms, 75 k-points, spin-polarised): from 90 s (bands at 10 k-points) to 6.8 min (bands at 55 k-points) on 16 vCPUs (Intel Xeon), summing to 11 min.", "Together these used 7.3 vCPU-hours."]}}